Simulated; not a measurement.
{"formula": "Si2ON2", "space_group": "Cmc2_1", "property": "point defect", "of": {"defect": "Fe on Si's site"}, "method": {"name": "r²SCAN supercell at one k-point, searched from several starting structures in PBEsol, corrected for its size, and set against HSE06's band edges, with the energies of the states that are stable or nearly so from a larger supercell of 160 atoms", "program": "VASP 6.6.1, with our DFT code for the band edges and the permittivity, and pydefect 0.10.1 for the correction", "known_error": "Twenty-nine levels of Ti to Cu, nearly all in tetrahedral semiconductors, were 0.2 eV from measured ones on average, but both in gaps of over 3.5 eV were 0.8 too high; formation energies were 0.5 eV off for Schottky and Frenkel pairs, nearly all in halides, and a like calculation of neutral oxygen vacancies was 0.8 eV off; those tests had no larger supercell."}, "notes": ["Charges from +2 to −4 were calculated, in a supercell of 80 atoms whose images lie 10.5 Å apart. There, at one mean-value k-point, away from Γ, VASP relaxed 61 defect structures with PBEsol, and then, with r²SCAN, the best at each charge that the defect held. A relaxation stops, often at its first step in the second functional, once it is predicted to gain under 4 meV more in the first or 8 meV in the second, and that gain is counted. One that runs out of steps may have up to 50 meV left. The size correction (after Kumagai and Oba) uses a static permittivity of 5.3 to 6.4 by axis.", "Where Fe has a partly filled d or f shell, its levels are less sure, since r²SCAN misplaces such a shell.", "The remaining notes are on the crystal's structure and ground state.", "The gap in r²SCAN is typically 20 to 30% too narrow, by our tests."], "caution": "Some of these results are doubtful; see the notes after them.", "structure": {"cell": {"a": 8.885, "b": 5.501, "c": 4.856}, "sites": [["Si", "8b", 0.1768, 0.1506, 0], ["O", "4a", 0, 0.2108, 0.0513], ["N", "8b", 0.2183, 0.1241, 0.6552]], "relaxed_in": "r²SCAN", "starting_structure": "a measured one from the Crystallography Open Database"}, "values": {"host_band_gap_eV": 6.61, "stable_charges": [1, 0, -1, -2], "transition_levels": [{"charges": "+1/0", "above_valence_band_eV": 0.82, "below_conduction_band_eV": 5.78}, {"charges": "0/-1", "above_valence_band_eV": 1.73, "below_conduction_band_eV": 4.88}, {"charges": "-1/-2", "above_valence_band_eV": 4.99, "below_conduction_band_eV": 1.62}], "formation_energy_with_fermi_level_at_valence_band_top_eV": {"+2": 3.11, "+1": 3.08, "0": 3.91, "-1": 5.63, "-2": 10.62}, "formation_energy_with_fermi_level_in_mid_gap_eV": 2.33, "growth_for_these_energies": {"favours_the_defect": "most", "chemical_potentials_from_elements_at_0_K_eV": {"Fe": 0.0, "Si": -1.71}, "in_equilibrium_with": ["elemental Fe", "N₂ gas at 1000 K and 1 bar", "solid SiO₂ from the Materials Project"]}, "unpaired_electrons": {"+1": 1, "0": 4, "-1": 5, "-2": 4}, "capture_of_a_carrier": {"charge_before": 0, "captures": "electron", "zero_phonon_line_eV": 4.88, "relaxation_energy_eV": 0.8, "mean_phonon_energy_meV": 104, "huang_rhys_factor": 7.7, "classical_barrier_to_nonradiative_capture_eV": 5.2, "emission_peak_if_radiative_eV": 4.08, "emission_width_at_300_K_eV": 0.69}}, "ground_state": {"method": "r²SCAN", "program": "our DFT code", "energy_above_hull_meV_per_atom": 0, "magnetic_order": "none"}, "notes_on_the_results": {"notes": ["Aligned by the mean electrostatic potential, HSE06's valence-band top lies 0.71 eV below r²SCAN's, and its conduction-band bottom 0.27 eV above r²SCAN's, whose gap is 5.63 eV with the supercell's settings. Unless it is said below, a deep level stays put while those edges move, so its depth changes by that edge's shift.", "With r²SCAN, VASP also relaxed the states that are stable or nearly so in a larger supercell, of 160 atoms whose images lie 13.2 Å apart, and corrected them likewise. That changed their energies by −0.10 eV at +2, −0.04 eV at +1, −0.01 eV at 0, −0.08 eV at −1 and −0.18 eV at −2. The results include those changes, while the structures, the relaxation that follows a capture and any other state's energy are the first cell's. Counting from the valence-band top, the first cell alone gave (+1/0) at 0.80 eV; (0/−1) at 1.79 eV; (−1/−2) at 5.09 eV. A still larger cell might move (−1/−2) by up to as much again, either way.", "At a charge of −2, with four unpaired electrons and 93% of the atoms' spin on one Fe, it has 1 O at 1.87 Å and 3 N at 1.98 Å, where Si had 1 O at 1.62 Å and 3 N at 1.72 Å. At a charge of −1, with five unpaired electrons and 86% of the atoms' spin on one Fe, it has 1 O at 1.83 Å and 3 N at 1.90 Å, where Si had 1 O at 1.62 Å and 3 N at 1.72 Å. At a charge of 0, with four unpaired electrons and 87% of the atoms' spin on one Fe, it has 1 O at 1.78 Å and 3 N at 1.82 to 1.87 Å, where Si had 1 O at 1.62 Å and 3 N at 1.72 Å. At a charge of +1, with one unpaired electron and 71% of the atoms' spin on one Fe, it has 1 O at 1.69 Å and 3 N at 1.77 Å, where Si had 1 O at 1.62 Å and 3 N at 1.72 Å.", "At a charge of 0 the defect can capture an electron from the conduction-band bottom, which frees 4.88 eV. The atoms then move, by 1.6 amu^½ Å in mass-weighted distance, and give 0.80 eV to phonons, so the emission peaks at 4.08 eV. Of that relaxation, 0.28 eV is the correction for the cell's size, mostly for the ions' polarisation beyond it. The motion and its forces are only those within the cell. By the forces that set off that motion, the phonons' mean energy is 104 meV, and so the Huang–Rhys factor is 7.7. That makes the band 0.68 eV wide at half its height in the cold, and 0.69 eV at 300 K. The two states' parabolas cross 5.2 eV up, which is the classical barrier to capture without light. Any error in HSE06's gap passes into these energies. Stiff modes rule the phonons' mean energy, so the Huang–Rhys factor is a lower bound. This isn't the light of a transition within Fe's own d or f shells, which wasn't calculated. The electron is taken from its band's edge, though by this method it first traps itself in this crystal, by perhaps 0.17 eV, which would lower the zero-phonon line by as much. In our tests in GaN, this method's emission peaks were 0.15 to 0.9 eV too low.", "With the Fermi level at the valence-band top, the formation energy is 18.30 eV at a charge of −3 and 25.68 eV at −4. By these runs those charges are never stable, and in a larger cell the defect may not keep them.", "N₂ and O₂ are taken as no richer than at 1000 K and 1 bar, and all else is at 0 K. With the Fermi level less than 1.30 eV below the conduction-band bottom its energy is below zero, so it would form until it had pushed the Fermi level back.", "The size correction reaches 1.5 eV in the first supercell, so the energy at a charge of −2 is less sure. Only the nearest neighbours are listed, so longer bonds may be left out. HSE06 often makes so wide a gap too narrow, by a few tenths of an eV or, in the widest, by over 2 eV, so levels may lie further from one edge or both than is given, and one just inside the true gap may be missed. The edges' error also passes into the formation energies of charged states, and of those with a shallow or localised carrier."]}, "run_times": {"this_property": ["Our DFT code, r²SCAN single point (10 atoms, 72 k-points): 4 s on 4 vCPUs (AMD EPYC).", "Our DFT code, HSE06 single point with band energies (10 atoms, 60 k-points, bands at 2 k-points): 28 s on 16 vCPUs (AMD EPYC).", "Our DFT code, r²SCAN single point with band energies (10 atoms, 180 k-points, bands at 4 k-points): 5 s on 4 vCPUs (AMD EPYC).", "Our DFT code, r²SCAN DFPT Γ-point phonons, permittivity and Born charges with their ground state (10 atoms, 72 k-points, further k-points of its own for the field's response): 14 s on 16 vCPUs (AMD EPYC).", "pydefect, finite-size charge corrections, 62 runs: 2 to 3 s each on 4 vCPUs, summing to 2.5 min.", "Its runs, timed or not, include those on the perfect crystal, and any on an element, but not those behind its hull of competing phases."]}}